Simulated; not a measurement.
{"film": "organosilicate glass (SiCOH) with CH₂ as a quarter of its bridges", "guest": "Pd", "charge": "0", "method": "Plane-wave PAW DFT in our DFT code, at Γ, in fixed periodic cells with one added atom of the guest. Many starts were proposed by a learned potential, and r²SCAN found every structure here, with a cutoff of 330 eV, coarse grids and a held total spin. Energies are single points at those structures, with a free spin and the program's search for lower electronic states, in r²SCAN, r²SCAN+rVV10 and PBEsol at 570 eV, and in HSE06 and DD-PBE0 at 510 eV. (The cutoffs are smooth, and the program's warnings quote their upper ends, 10% higher.) Another method may prefer another site, spin or path than r²SCAN's. DD-PBE0 is PBE0 with 1/ε∞ of exact exchange, here 0.44. A full shell with a wide gap was tested for a magnetic state only in r²SCAN. There is no spin–orbit coupling, and no thermal or zero-point term. A cell's highest filled and lowest empty Kohn–Sham levels are given where they lie at the guest, shifted for its images, which can put them outside the gap.", "cells": "The film is modelled by 5 periodic cells, with no surface, which were chosen from 12 for a low energy and a wide gap. Each was built from chosen groups, with no dangling bond, by Wooten, Winer and Weaire's bond switching on our own rough springs, at a chosen 1.75 g/cm³, so its chemistry is assumed, and a deposited film has more defects. The learned potential PET-MAD-S 1.6 then relaxed each, with or without a brief anneal, and kept whichever of 50 or more local disturbances lowered it, and r²SCAN+rVV10 relaxed it to zero stress. This record uses 3 of them.", "check_against_measurements": "This film and charge haven't been checked. In the method's main check, which it missed, singly charged ions' barriers in SiO₂ and As₂Se₃ were about a quarter too low. Six looser comparisons were from 56% too low to 31% too high, and four disputed or doubtful measurements were missed by factors of 2 to 9.", "known_errors": "Cells' barriers scatter by a median 21% of their mean. A missed chain leaves a barrier too high, and a missed site too low. Searched twice as hard from another seed, 11 barriers under 2.8 eV moved by a mean of 7% (37% at worst). Higher ones are usually too high: 11 moved by a mean of 12% (39% at worst), mostly downwards. The RPA, at r²SCAN's structures, differed from 113 full shells' barriers by a mean of 4%, and VASP's r²SCAN from 14 barriers by 1%. In cells four times as large, 9 barriers at charge +1 moved by a mean of 1.4%, and 3 other saddles weren't found again. Real films have rarer and deeper traps, and other defects, than a few small cells do.", "film_alone": {"atoms_in_a_cell": {"Si": 32, "C": 16, "O": 48, "H": 32}, "density_g_per_cm3": 1.85, "r²SCAN_permittivity_at_Γ_as_a_median_of_three_cells": {"static": 3.51, "optical": 2.25}, "gap_at_Γ_eV": {"r²SCAN": 5.6, "r²SCAN+rVV10": 5.43, "PBEsol": 5.04, "HSE06": 6.34, "DD-PBE0": 8.67}}, "definitions": "A cell's barrier is the highest top on the lowest chain of hops found that takes the guest from its lowest site to a site at least 10 Å away, and counts from the lowest site. The search, in r²SCAN, pulled the guest from the low sites in many directions, ran elastic bands between some of them, converged the saddles that mattered, and relaxed to both sides of each. The other methods were run only at the first site and r²SCAN's one or two highest tops, so they can miss their own highest. It's that atom's own barrier, with no field and no other defect. The charge is the whole cell's, and the barrier has no correction for its images. The film's strain energy is that of its atoms as they stand, with the guest taken away, over the untouched film. Its lasting change compares the last site with the first, each emptied and relaxed. Two of the film's atoms count as bonded up to 0.33 Å over their covalent radii's sum, unless both are Si, Ge, B or P and they share two or more N, O or C neighbours. A bond is listed as broken or made only if their distance also changes by over 0.5 Å, and a metal's contacts with metals, Si or Ge aren't listed.", "this_charge's_mean_energy_over_the_stablest_at_mid-gap_eV": {"r²SCAN": 0.0, "HSE06": 0.0}, "mean_barrier_eV": {"r²SCAN": 0.75, "r²SCAN+rVV10": 0.78, "PBEsol": 0.89, "HSE06": 0.56, "DD-PBE0": 0.39}, "methods_spread_percent_of_r²SCAN's": 67, "methods_agree_on_the_cells'_order": true, "rates": {"about": "log₁₀ of the rate a second of such a move, from each method's mean barrier, with an assumed prefactor of 10¹³ a second, no field, and the film and the charge unchanged. An error of 0.2 eV is 1.5 powers of ten at 400 °C.", "100 °C": {"r²SCAN": 2.9, "r²SCAN+rVV10": 2.5, "PBEsol": 1.0, "HSE06": 5.4, "DD-PBE0": 7.7, "r²SCAN's_slowest_and_fastest_cells": [1.7, 4.3]}, "400 °C": {"r²SCAN": 7.4, "r²SCAN+rVV10": 7.2, "PBEsol": 6.3, "HSE06": 8.8, "DD-PBE0": 10.1, "r²SCAN's_slowest_and_fastest_cells": [6.7, 8.2]}}, "by_cell": {"cell 1": {"search": "140 pulls and 6 bands met 63 sites and 25 converged saddles, in 6,267 force calls, of which the last 3,790 gained little or nothing.", "barrier_eV": {"r²SCAN": 0.77, "r²SCAN+rVV10": 0.77, "PBEsol": 0.92, "HSE06": 0.58, "DD-PBE0": 0.32}, "r²SCAN": {"lowest_site": {"film's_bonds_changed": {"broken": {"Si–C": 1}}, "neighbours_Å": "C 2.01, Si 2.24, O 2.27", "guest's_Bader_charge_e": -0.33, "cell's_moment_μB": 0, "highest_filled_level": {"over_the_film's_valence_edge_eV": 1.59, "share_on_the_guest": 0.67}, "lowest_empty_level": {"over_the_film's_valence_edge_eV": 5.07, "share_on_the_guest": 0.35}, "film's_strain_energy_eV": 3.58, "atoms_within_3.6_Å_of_the_guest_xyz": "C 1.10 -0.20 -1.67; Si -1.79 0.00 -1.35; O -1.15 0.00 1.96; H 2.10 0.04 -1.27; H -0.04 -2.62 -0.23; H 0.89 0.52 -2.46; O -2.91 0.15 -0.12; Si -2.69 -0.36 1.41; Si 1.03 -1.94 -2.29; O -2.10 -1.41 -2.16; C 0.58 -3.17 -0.95"}, "highest_top": {"distance_from_the_lowest_site_Å": 7.7, "film's_bonds_changed_since_then": {"made": {"Si–C": 1}}, "neighbours_Å": "H 1.86, H 1.98, O 2.58", "guest's_Bader_charge_e": 0.08, "cell's_moment_μB": 0, "highest_filled_level": {"over_the_film's_valence_edge_eV": 2.97, "share_on_the_guest": 0.84}, "film's_strain_energy_eV": 0.11, "atoms_within_3.6_Å_of_the_guest_xyz": "H 1.22 -1.25 -0.64; H 0.51 1.85 0.48; H 1.97 1.57 -0.52; O 0.70 -0.81 2.35; C 1.16 2.29 -0.32; C 1.40 -2.23 -0.09; O -0.36 1.02 -2.43; H 0.49 -2.83 -0.16; H -0.38 -1.91 -2.20; H -2.98 -0.17 0.14; Si 1.79 -1.86 1.70; Si 0.25 2.45 -1.91; O -0.85 2.47 2.27"}, "hops": [{"top_eV": 0.73, "neighbours_at_the_top_Å": "H 1.76, O 2.46", "next_site_eV": 0.21, "neighbours_there_Å": "H 1.90, H 1.91, H 2.05, H 2.18", "guest_moves_Å": 2.6, "film's_largest_move_Å": 1.6}, {"top_eV": 0.68, "neighbours_at_the_top_Å": "H 1.89, H 1.99", "next_site_eV": 0.22, "neighbours_there_Å": "H 1.80, H 1.94, H 1.96", "guest_moves_Å": 3.6, "film's_largest_move_Å": 0.4}, {"top_eV": 0.37, "neighbours_at_the_top_Å": "H 1.90, H 2.02, H 2.17, H 2.28, O 2.50", "next_site_eV": 0.23, "neighbours_there_Å": "H 1.74, O 2.27", "guest_moves_Å": 1.5, "film's_largest_move_Å": 0.4}, {"top_eV": 0.77, "neighbours_at_the_top_Å": "H 1.86, H 1.98, O 2.58", "next_site_eV": 0.35, "neighbours_there_Å": "H 1.73, H 1.85, H 2.14, Si 2.58", "guest_moves_Å": 3.6, "film's_largest_move_Å": 0.6, "lesser_sites_passed": 1}, {"top_eV": 0.65, "neighbours_at_the_top_Å": "H 1.86, H 1.92, O 2.29", "next_site_eV": 0.21, "neighbours_there_Å": "H 1.81, H 1.85, Si 2.58", "guest_moves_Å": 1.7, "film's_largest_move_Å": 0.4, "lesser_sites_passed": 1}], "film's_bonds_changed_at_the_end": {"made": {"Si–C": 1}}, "lasting_change_in_the_film_eV": 0.0}}, "cell 2": {"search": "234 pulls and 16 bands met 76 sites and 25 converged saddles, in 8,501 force calls, of which the last 3,661 gained little or nothing.", "barrier_eV": {"r²SCAN": 0.84, "r²SCAN+rVV10": 0.87, "PBEsol": 0.92, "HSE06": 0.67, "DD-PBE0": 0.49}, "r²SCAN": {"lowest_site": {"film's_bonds_changed": {"broken": {"Si–C": 1}}, "neighbours_Å": "C 2.03, Si 2.21, O 2.53", "guest's_Bader_charge_e": -0.31, "cell's_moment_μB": 0, "highest_filled_level": {"over_the_film's_valence_edge_eV": 1.52, "share_on_the_guest": 0.74}, "lowest_empty_level": {"over_the_film's_valence_edge_eV": 4.92, "share_on_the_guest": 0.35}, "film's_strain_energy_eV": 3.75, "atoms_within_3.6_Å_of_the_guest_xyz": "C -1.38 0.85 -1.22; Si 0.66 -1.36 -1.61; H -1.96 1.41 -0.48; O 2.10 -0.64 1.26; H -0.84 1.58 -1.84; O -1.47 0.28 2.46; O 1.60 -2.33 -0.66; O 0.94 1.03 2.86; O 1.57 -0.66 -2.76; Si 2.80 -1.80 0.32; O -2.89 -1.45 1.06; Si -2.54 -0.07 -2.30; O -0.28 -2.38 -2.49; Si 2.00 -0.23 2.87; H 2.58 2.30 0.91"}, "highest_top": {"distance_from_the_lowest_site_Å": 8.6, "film's_bonds_changed_since_then": {"made": {"Si–C": 1}}, "neighbours_Å": "H 1.86, H 1.97, H 2.21", "guest's_Bader_charge_e": 0.06, "cell's_moment_μB": 0, "highest_filled_level": {"over_the_film's_valence_edge_eV": 2.18, "share_on_the_guest": 0.8}, "lowest_empty_level": {"over_the_film's_valence_edge_eV": 4.34, "share_on_the_guest": 0.4}, "film's_strain_energy_eV": 0.1, "atoms_within_3.6_Å_of_the_guest_xyz": "H -0.12 -1.61 0.92; H -1.94 0.06 -0.32; H -0.45 -1.98 -0.87; C -0.36 -2.42 0.15; H 0.46 1.19 2.28; H 2.44 1.75 0.06; C -2.99 0.44 -0.39; O -1.07 2.30 -2.11; H 1.90 0.36 2.80; O -1.83 2.94 0.35; C 1.35 1.29 2.95; H -3.18 0.68 -1.43"}, "hops": [{"top_eV": 0.83, "neighbours_at_the_top_Å": "H 1.90, Si 2.62", "next_site_eV": 0.61, "neighbours_there_Å": "H 1.75, O 2.17, Si 2.46", "guest_moves_Å": 6.5, "film's_largest_move_Å": 1.7, "lesser_sites_passed": 6}, {"top_eV": 0.83, "neighbours_at_the_top_Å": "H 1.65, H 1.97, O 2.29", "next_site_eV": 0.73, "neighbours_there_Å": "H 1.86, H 1.95, H 2.04, O 2.35", "guest_moves_Å": 1.7, "film's_largest_move_Å": 1.3}, {"top_eV": 0.84, "neighbours_at_the_top_Å": "H 1.86, H 1.97, H 2.21", "next_site_eV": 0.51, "neighbours_there_Å": "H 1.88, H 1.94, H 2.13, O 2.30", "guest_moves_Å": 3.8, "film's_largest_move_Å": 0.4}, {"top_eV": 0.62, "neighbours_at_the_top_Å": "H 1.77, H 2.11, H 2.28, O 2.30", "next_site_eV": 0.45, "neighbours_there_Å": "H 1.68, O 2.19, Si 2.53", "guest_moves_Å": 2.1, "film's_largest_move_Å": 0.5}], "film's_bonds_changed_at_the_end": {"made": {"Si–C": 1}}, "lasting_change_in_the_film_eV": 0.0}}, "cell 3": {"search": "107 pulls and 26 bands met 54 sites and 9 converged saddles, in 4,543 force calls, of which the last 3,543 gained little or nothing.", "barrier_eV": {"r²SCAN": 0.65, "r²SCAN+rVV10": 0.7, "PBEsol": 0.84, "HSE06": 0.44, "DD-PBE0": 0.34}, "r²SCAN": {"lowest_site": {"film's_bonds_changed": {"broken": {"Si–C": 1}}, "neighbours_Å": "C 2.05, Si 2.20, O 2.35, O 2.42", "guest's_Bader_charge_e": -0.37, "cell's_moment_μB": 0, "highest_filled_level": {"over_the_film's_valence_edge_eV": 1.55, "share_on_the_guest": 0.58}, "film's_strain_energy_eV": 3.54, "atoms_within_3.6_Å_of_the_guest_xyz": "C 1.97 0.56 0.11; Si -0.49 2.07 0.58; O -2.27 -0.63 0.04; O 1.24 -2.06 0.31; H 2.33 0.64 -0.92; Si 2.33 -1.01 0.94; H 2.24 1.46 0.66; O -2.08 1.83 1.04; Si -2.65 0.35 1.32; O -1.01 -2.80 -0.75; O 0.29 2.69 1.89; H -0.92 2.72 -1.67; Si -2.45 -2.24 -0.27; O -2.02 -0.28 2.65; Si 0.43 -3.33 -0.23; C -0.50 3.26 -0.82; O 2.28 -0.93 2.58; H 1.28 -1.50 -3.00"}, "highest_top": {"distance_from_the_lowest_site_Å": 0.9, "film's_bonds_changed_since_then": {"made": {"Si–C": 1}}, "neighbours_Å": "H 2.12, C 2.18, Si 2.34, O 2.61, O 2.61", "guest's_Bader_charge_e": -0.02, "cell's_moment_μB": 0, "highest_filled_level": {"over_the_film's_valence_edge_eV": 1.9, "share_on_the_guest": 0.74}, "lowest_empty_level": {"over_the_film's_valence_edge_eV": 4.88, "share_on_the_guest": 0.33}, "film's_strain_energy_eV": 0.8, "atoms_within_3.6_Å_of_the_guest_xyz": "H 2.06 0.48 -0.17; C 1.86 0.68 0.91; Si 0.26 1.89 1.36; O -2.39 -0.56 0.86; O -0.76 -2.49 0.16; O -1.29 1.60 1.88; H -0.24 2.69 -0.84; O 1.47 -2.09 1.54; H 1.77 -1.36 -2.14; Si 2.43 -0.81 1.84; H 2.52 1.54 1.11; Si -2.29 -2.16 0.59; C 0.11 3.21 0.05; Si -2.33 0.43 2.17; H -0.02 0.98 -3.14; Si 0.61 -3.18 0.73"}, "hops": [{"top_eV": 0.65, "neighbours_at_the_top_Å": "H 2.12, C 2.18, Si 2.34, O 2.61, O 2.61", "next_site_eV": 0.45, "neighbours_there_Å": "H 1.88, H 1.98, H 2.04", "guest_moves_Å": 2.3, "film's_largest_move_Å": 1.2}, {"top_eV": 0.56, "neighbours_at_the_top_Å": "H 2.05, O 2.29, O 2.41", "next_site_eV": 0.43, "neighbours_there_Å": "O 2.16, O 2.16", "guest_moves_Å": 1.9, "film's_largest_move_Å": 0.4}, {"top_eV": 0.6, "neighbours_at_the_top_Å": "O 2.29, O 2.60", "next_site_eV": 0.48, "neighbours_there_Å": "H 2.23, O 2.31, O 2.32", "guest_moves_Å": 2.2, "film's_largest_move_Å": 0.3, "lesser_sites_passed": 1}, {"top_eV": 0.58, "neighbours_at_the_top_Å": "H 1.82, H 1.94", "next_site_eV": 0.44, "neighbours_there_Å": "H 1.90, H 2.22, H 2.23", "guest_moves_Å": 4.2, "film's_largest_move_Å": 0.3, "lesser_sites_passed": 1}, {"top_eV": 0.64, "neighbours_at_the_top_Å": "H 1.78, H 2.10, O 2.47", "next_site_eV": 0.44, "neighbours_there_Å": "H 1.77, H 2.00, O 2.18", "guest_moves_Å": 1.9, "film's_largest_move_Å": 0.6}], "film's_bonds_changed_at_the_end": {"made": {"Si–C": 1}}, "lasting_change_in_the_film_eV": 0.0}}}, "run_times": ["further relaxations at one charge, in r²SCAN at the searches' cutoff, in our DFT code, 3 runs (129 atoms): 95 to 113 s each on one H100.", "a stretch of the search for hops, in r²SCAN at the searches' cutoff, in our DFT code, 3 runs (129 atoms): 777 to 1,127 s each on one H100.", "single points in r²SCAN, with the search for lower states, in our DFT code, 9 runs (128 to 129 atoms): 129 to 618 s each on 8 vCPUs (AMD EPYC 9755).", "single points in r²SCAN, then r²SCAN+rVV10, then PBEsol, with the search for lower states, in our DFT code, 9 runs (129 atoms): 143 to 255 s each on 8 vCPUs (AMD EPYC 9755).", "single points in HSE06, then DD-PBE0, with the search for lower states, in our DFT code, 6 runs (129 atoms): 728 to 1,054 s each on 16 vCPUs (AMD EPYC 9755, Intel Xeon 6975P-C).", "relaxations of the film with the guest taken out, in r²SCAN at the searches' cutoff, in our DFT code, 3 runs (128 atoms): 153 to 213 s each on 4 vCPUs (AMD EPYC 9755).", "single points in HSE06, then DD-PBE0, with the search for lower states, in our DFT code, 3 runs (129 atoms): 31 to 55 s each on one H100."]}